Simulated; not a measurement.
{"formula": "MnZrTe3", "space_group": "P2_1/m", "property": "magnetocrystalline anisotropy and orbital moments", "method": {"name": "r²SCAN with spin–orbit coupling, in the projected form, by second variation", "program": "dft", "known_error": "On insulators with first-row d³ or high-spin d⁵ ions in our tests, it missed the measured anisotropy by up to 0.35 meV per magnetic atom. On eight of those in the DFT code, second variation missed by up to 0.13 meV, which was half of that crystal's measured value, and gave the wrong sign for one with a tiny anisotropy. r²SCAN has no unique form for spins that can tilt. On 60 random magnets with small cells, in the DFT code but with older PAW data and coarser k-meshes, the spin–orbit part in its multicollinear form, which we trust less, differed from the projected form's by a median of 21%, and had the other sign for 6. In the projected form, second variation came within 10% of self-consistent runs for 56 of the 58 of those that had both."}, "notes": ["In the calculated order, spins are opposed in all of the Mn–Mn pairs at 3.82 Å and in none at 4.01 Å. The real crystal's pattern can be another.", "The anisotropy is for 0 K, and includes the dipolar energy. We haven't tested the orbital moments against measurements.", "An element's sites are numbered as they come in the structure.", "The remaining notes are on the crystal's structure and ground state.", "The ground state's band edges weren't searched for again with spin–orbit coupling, so its gap with that may be too wide. The ground state's two gaps alone don't show whether spin–orbit coupling has inverted the bands.", "r²SCAN+rVV10 can choose the wrong magnetic order, or give one to a crystal that really has none."], "caution": "Some of these results are doubtful; see the notes after them.", "values": {"anisotropy_constant_MJ_per_m3": 0.22, "anisotropy_energy_meV_per_magnetic_atom": 0.18, "easy_axis": "[0.16 0 1]", "hard_axis": "[1 0 −0.05]", "direction_is_clear_of_the_known_error": false, "orbital_moments_μB": {"spins along [0.16 0 1]": {"Mn": 0.034, "Zr": -0.002, "Te1": -0.002, "Te3": -0.004}, "spins along b": {"Mn": 0.027, "Zr": -0.004, "Te1": 0.002, "Te3": -0.001}}}, "structure": {"cell": {"a": 8.147, "b": 4.012, "c": 8.221, "beta": 96.16}, "sites": [["Mn", "2e", 0.1325, 0.25, 0.1629], ["Zr", "2e", 0.6196, 0.25, 0.2661], ["Te", "2e", 0.1133, 0.25, 0.8137], ["Te", "2e", 0.3201, 0.25, 0.4683], ["Te", "2e", 0.6234, 0.25, 0.8926]], "relaxed_in": "r²SCAN+rVV10", "starting_structure": "a calculated one from the Alexandria database"}, "ground_state": {"method": "r²SCAN+rVV10", "program": "dft", "energy_above_hull_meV_per_atom": 86, "magnetic_order": "antiferromagnetic"}, "notes_on_the_results": {"notes": ["Spin–orbit coupling is added to the collinear state by second variation. In r²SCAN the spin moments within atomic spheres are Mn ±4.34 μB. Without spin–orbit coupling, and on a rough k-mesh, the gap is about 0.4 eV.", "The easiest direction comes out as [0.16 0 1]. Spins along b cost 0.184 meV per magnetic atom more, and along [1 0 −0.05], the hardest, 0.345. The barrier between the first two is K = 0.220 MJ/m³, to within about 0.013 from the k-points and their smearing. In our tests on insulators semilocal functionals have missed by as much as this K, so which direction is easiest is in some doubt.", "In meV per magnetic atom, the energy along b less that along [0.16 0 1] is made of +0.251 from spin–orbit coupling in second variation and −0.067 from the dipolar fields between the atoms (without a sample's shape). Half the change in each element's spin–orbit energy is Mn +0.132, Zr +0.010, Te +0.109. That splits what two elements cause together equally between them, and would add up to the first part if second order were exact.", "Orbital moments are means over a site's atoms, projected on orthogonalised (Löwdin) atomic orbitals, in second variation, and positive where parallel to the atom's spin.", "The dipolar part is summed over the spin density of the run without spin–orbit coupling. It leaves out each atom's field on itself, taking an atom to be all the points that lie nearest to it.", "In its projected form, r²SCAN sees the spin density only along the direction that is being tested, so a tilt of the spins away from that direction has no exchange field.", "The finest k-mesh has 288 points, with a smearing of 0.05 eV. The directions are compared by their free energies at that smearing. The PAW data and the cutoff, of 528 eV, are the defaults of the DFT code.", "The remaining notes are on the crystal's structure and ground state.", "Calculated moments can open a gap as narrow as this crystal's in one that is really a metal, as r²SCAN's do in TaSe₂, though a real gap may also be wider."]}, "run_times": {"this_property": ["r²SCAN single point (20 atoms, 36 k-points, spin-polarised): 23 s on 8 vCPUs (Intel Xeon).", "NumPy and SciPy, dipolar sum over the spin density: 11 s on 8 vCPUs (Intel Xeon).", "r²SCAN single point with force-theorem magnetic anisotropy, continued from the converged state (20 atoms, 36 k-points, 288-point k-mesh for the non-self-consistent bands, spin-polarised): 5.3 min on 8 vCPUs (Intel Xeon).", "Together these used 47 vCPU-minutes."]}}